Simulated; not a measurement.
{"formula": "La2WTe6O18", "space_group": "P3c1", "property": "one free layer's structure and bands, and the energy to peel it off the crystal", "method": {"name": "r²SCAN+rVV10, with HSE06 for the gap that is marked so", "program": "dft", "known_error": "In our tests its exfoliation energies lay within the wide scatter of measurements for three crystals and 35% under the one measurement for a fourth, the gaps of 11 monolayers were on average a fifth narrower than tunnelling spectra give on a substrate (which itself narrows them), and the ionisation energies of three dichalcogenides were within 0.15 eV of the usual values on a substrate, so that with the narrow gaps their affinities came out 0.4 to 0.6 eV too large, while wide-gap BN's ionisation energy was 1.5 eV too small. Those tests were all without HSE06."}, "notes": ["A layer's two faces differ, and the crystal's layers all point one way, so the free layer's energy includes that of the field across it, which the crystal lacks.", "The layer is polar, so its ionisation energies and affinities are for its lower face and then its upper one, by the heights in its structure.", "The layer's other figures leave out spin–orbit coupling.", "The shortest contact between the crystal's layers is Te–O.", "The layer was relaxed with about 14 Å of vacuum between its images, keeping its symmetry, and wasn't tested for distortions or unstable vibrations. Its cell is converged to about 0.3% by its stress, with any steps made between relaxations in fixed cells.", "The space group and the ground state are the bulk crystal's, as are the sizes of the errors in the later notes, though their warnings about the method hold for the layer too.", "The remaining notes are on the crystal's structure and ground state.", "The gap in r²SCAN+rVV10 is typically 20 to 30% too narrow, by our tests."], "caution": "Some of these results are doubtful; see the notes after them.", "structure": {"free_layer": {"layer_group_in_its_standard_setting": "p3", "cell": {"a": 6.794, "b": 6.794, "gamma": 120.0}, "columns": ["element", "x", "y", "height_Å"], "atoms": [["La", 0.3333, 0.6667, -0.074], ["La", 0.0, 0.0, 0.225], ["W", 0.6667, 0.3333, 0.649], ["Te", 0.0391, 0.7074, -3.275], ["Te", 0.2926, 0.3317, -3.275], ["Te", 0.6683, 0.9609, -3.275], ["Te", 0.0346, 0.6986, 3.369], ["Te", 0.3014, 0.336, 3.369], ["Te", 0.664, 0.9654, 3.369], ["O", 0.2479, 0.0123, -3.738], ["O", 0.7644, 0.7521, -3.738], ["O", 0.9877, 0.2356, -3.738], ["O", 0.3333, 0.6667, -3.089], ["O", 0.0616, 0.7568, -1.461], ["O", 0.2432, 0.3048, -1.461], ["O", 0.6952, 0.9384, -1.461], ["O", 0.4183, 0.0898, 0.022], ["O", 0.6715, 0.5817, 0.022], ["O", 0.9102, 0.3285, 0.022], ["O", 0.0744, 0.7081, 1.518], ["O", 0.2919, 0.3663, 1.518], ["O", 0.6337, 0.9256, 1.518], ["O", 0.6667, 0.3333, 2.455], ["O", 0.0, 0.0, 2.97], ["O", 0.0873, 0.4319, 3.738], ["O", 0.3446, 0.9127, 3.738], ["O", 0.5681, 0.6554, 3.738]], "relaxed_in": "r²SCAN+rVV10"}, "bulk_crystal": {"cell": {"a": 6.794, "c": 20.144}, "sites": [["La", "2a", 0, 0, 0], ["La", "2b", "1/3", "2/3", 0.0136], ["W", "2c", "2/3", "1/3", 0.0349], ["Te", "6d", 0.0307, 0.3339, 0.1717], ["Te", "6d", 0.0344, 0.3324, 0.8416], ["O", "2a", 0, 0, 0.3497], ["O", "2b", "1/3", "2/3", 0.1544], ["O", "2c", "2/3", "1/3", 0.1243], ["O", "6d", 0.0482, 0.2979, 0.0803], ["O", "6d", 0.0918, 0.4295, 0.3166], ["O", "6d", 0.0949, 0.3624, 0.9316], ["O", "6d", 0.2414, 0.0044, 0.6953], ["O", "6d", 0.4228, 0.0848, 0.5044]], "relaxed_in": "r²SCAN+rVV10", "starting_structure": "a calculated one from the Alexandria database"}}, "values": {"exfoliation_energy_meV_per_Å2": 29.8, "exfoliation_energy_meV_per_atom": 44, "layer_band_gap_eV": 3.01, "layer_gap_is_direct": null, "layer_least_direct_gap_eV": 3.09, "layer_least_direct_gap_at": "M", "layer_band_gap_hse06_eV": 3.83, "layer_band_gap_with_spin_orbit_eV": 3.01, "layer_ionisation_energy_eV": [5.78, 6.13], "layer_electron_affinity_eV": [2.76, 3.11], "layer_step_in_vacuum_level_eV": 0.35, "layer_magnetic_order": "none", "layer_thickness_between_outermost_nuclei_Å": 7.48, "layer_strain_when_freed_percent": 0.0, "layer_spacing_in_the_crystal_Å": 10.07, "shortest_contact_between_layers_Å": 2.97}, "ground_state": {"method": "r²SCAN+rVV10", "program": "dft", "energy_above_hull_meV_per_atom": 3, "magnetic_order": "none"}, "notes_on_the_results": {"notes": ["The layer's gap comes out indirect, with its valence top at K and its conduction bottom at M, but by under 0.1 eV, too little for the method to settle.", "In HSE06, by the DFT code, at the same positions and without spin–orbit coupling or a dipole correction, the layer's gap is 3.83 eV, indirect by 0.10 eV. The crystal's gap in HSE06 is 3.75 eV.", "In the DFT code's r²SCAN+rVV10, with no dipole correction, the layer's gap is 3.01 eV with spin–orbit coupling and 3.05 eV without."]}, "run_times": {"this_property": ["r²SCAN+rVV10 single point, 9 runs (54 atoms, 32 k-points): 11 to 57 s each on 16 vCPUs, summing to 5.6 min.", "r²SCAN+rVV10 single point, 3 runs (27 atoms, cell with vacuum): from 24 s (9 k-points) to 38 s (16 k-points) on 4 vCPUs (Intel Xeon), summing to 95 s.", "r²SCAN+rVV10 relaxation in a fixed cell, 2 runs (27 atoms, 16 k-points, cell with vacuum): 24 s (9 steps) and 27 s (8 steps) on 16 vCPUs (Intel Xeon).", "r²SCAN+rVV10 single point with band energies, 4 runs (27 atoms, cell with vacuum): from 24 s (12 k-points, bands at 39 k-points) to 70 s (12 k-points, bands at 45 k-points) on 16 vCPUs, summing to 3.2 min.", "HSE06 single point with band energies (27 atoms, 9 k-points, bands at 3 k-points, cell with vacuum): 1.7 min on 16 vCPUs (Intel Xeon).", "HSE06 single point with band energies (54 atoms, 9 k-points, bands at 1 k-point): 35 s on 32 vCPUs (Intel Xeon).", "r²SCAN+rVV10+SOC single point with band energies (27 atoms, 9 k-points, bands at 11 k-points, cell with vacuum): 89 s on 16 vCPUs (Intel Xeon).", "Together these used 3.8 vCPU-hours."]}}